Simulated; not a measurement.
{"formula": "Mg2TiAu3", "space_group": "P4/mmm", "property": "Bader charges", "method": {"name": "r²SCAN, with Bader's analysis of the density", "program": "our DFT code", "known_error": "In our tests on over 100 crystals, our DFT code's and VASP's mean charges of an element differed by 0.01 e in the median, and by about 0.3 e at most, in perchlorates, where our DFT code's match a calculation with all the electrons."}, "notes": ["Sites are numbered by element in the order of the structure's list, and are given only where an element's atoms differ by 0.05 e or more.", "A Bader charge is not an oxidation state: in a salt it's usually smaller, and in an alloy it also counts how the atoms share the space.", "Our own script averages the atoms' charges, and gives any maximum of the density on a bond between two like atoms of a non-metal or metalloid to those atoms.", "Electrons between the atoms, as in an electride, count as an atom's unless the density has a maximum there.", "The values leave out spin–orbit coupling.", "The remaining notes are on the crystal's structure and ground state.", "r²SCAN can give a metal moments that are too large, or that the real one lacks, and can choose the wrong order."], "structure": {"cell": {"a": 3.149, "c": 10.489}, "sites": [["Mg", "2g", 0, 0, 0.3333], ["Ti", "1a", 0, 0, 0], ["Au", "1d", 0.5, 0.5, 0.5], ["Au", "2h", 0.5, 0.5, 0.1655]], "relaxed_in": "r²SCAN", "starting_structure": "a calculated one from the Alexandria database"}, "values": {"mean_charges_e": {"Mg": 1.61, "Ti": 1.45, "Au": -1.56}, "charges_of_unlike_sites_e": {"Au1": -1.63, "Au2": -1.52}, "mean_basin_volumes_Å3": {"Mg": 5.7, "Ti": 10.7, "Au": 27.3}}, "ground_state": {"method": "r²SCAN", "program": "our DFT code", "energy_above_hull_meV_per_atom": 21, "magnetic_order": "antiferromagnetic"}, "repeats": [{"of": "Bader's analysis", "report": ["The program critic2 divided VASP's r²SCAN density of our DFT code's structure among the atoms by Bader's method.", "Bader charges, in e, as each element's mean: Mg +1.56, Ti +1.42 and Au −1.52.", "Where an element's atoms differ, their charges by site are: Au1 −1.58 and Au2 −1.48."]}], "run_times": {"this_property": ["Our DFT code, r²SCAN single point with Bader charges (12 atoms, 484 k-points, spin-polarised): 14 s on 16 vCPUs (AMD EPYC)."]}}